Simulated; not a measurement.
{"formula": "GaCrSe3", "space_group": "Pnma", "property": "infrared spectrum", "method": {"name": "r²SCAN, from the harmonic vibrations at Γ and the Born charges, with those charges from Berry phases, and with the electronic permittivity in PBEsol+U (U = 2.8 eV on Cr)", "program": "dft", "known_error": "In our tests of r²SCAN on 200 measured infrared and Raman lines of 41 crystals, half of the frequencies were within 1.6% and nine in ten within 7%, soft ones worst, but no intensity was compared with a measurement; none of those tests was on a magnet."}, "notes": ["By symmetry, the optical modes are 10Ag + 5B1g + 10B2g + 5B3g, seen in Raman spectra alone; 9B1u + 4B2u + 9B3u, seen in infrared spectra alone; and 5Au, seen in neither.", "Only a few kinds of bond are examined in naming a mode's motion, so it may also stretch others.", "The lines are at their harmonic, transverse frequencies. Stability away from Γ wasn't calculated. Intensities are areas, averaged over directions and for a mole of the formula as it's written. A relative one has the largest as 100, and is null where symmetry forbids the line. Brackets give the direction of the field that is absorbed. Only the main shares of the kinetic energy are given.", "The remaining notes are on the crystal's structure and ground state.", "r²SCAN can choose the wrong magnetic order, or give one to a crystal that really has none."], "caution": "Some of these results are doubtful; see the notes after them.", "structure": {"cell": {"a": 10.268, "b": 3.762, "c": 12.494}, "sites": [["Ga", "4c", 0.2344, 0.25, 0.2066], ["Cr", "4c", 0.4032, 0.25, 0.89], ["Se", "4c", 0.2655, 0.25, 0.3955], ["Se", "4c", 0.4091, 0.25, 0.6817], ["Se", "4c", 0.4271, 0.25, 0.0952]], "relaxed_in": "r²SCAN", "starting_structure": "a measured one from the Crystallography Open Database"}, "values": {"infrared_active_lines": 22, "strongest_line_cm-1": 249, "its_intensity_km_per_mol": 271, "total_intensity_km_per_mol": 820, "highest_polar_longitudinal_frequency_cm-1": 297, "lines": [{"frequency_cm-1": 27, "symmetry": "Ag", "relative_intensity": null, "raman_active": true, "kinetic_energy": "Se 62%, Ga 31%"}, {"frequency_cm-1": 44, "symmetry": "Au", "relative_intensity": null, "raman_active": false, "kinetic_energy": "Se 65%, Ga 18%, Cr 17%"}, {"frequency_cm-1": 47, "symmetry": "B1g", "relative_intensity": null, "raman_active": true, "kinetic_energy": "Se 61%, Ga 31%"}, {"frequency_cm-1": 54, "symmetry": "B3g", "relative_intensity": null, "raman_active": true, "kinetic_energy": "Se 55%, Ga 36%"}, {"frequency_cm-1": 60, "symmetry": "B1u (∥ c)", "relative_intensity": 0, "raman_active": false, "kinetic_energy": "Se 68%, Ga 25%"}, {"frequency_cm-1": 60, "symmetry": "B3u (∥ a)", "relative_intensity": 0, "raman_active": false, "kinetic_energy": "Se 63%, Ga 27%"}, {"frequency_cm-1": 60, "symmetry": "B2g", "relative_intensity": null, "raman_active": true, "kinetic_energy": "Se 61%, Ga 37%"}, {"frequency_cm-1": 74, "symmetry": "Au", "relative_intensity": null, "raman_active": false, "kinetic_energy": "Se 61%, Ga 32%"}, {"frequency_cm-1": 77, "symmetry": "Ag", "relative_intensity": null, "raman_active": true, "kinetic_energy": "Se 64%, Ga 26%"}, {"frequency_cm-1": 82, "symmetry": "B2g", "relative_intensity": null, "raman_active": true, "kinetic_energy": "Se 75%, Cr 15%"}, {"frequency_cm-1": 83, "symmetry": "B1u (∥ c)", "relative_intensity": 0, "raman_active": false, "kinetic_energy": "Se 72%, Cr 16%"}, {"frequency_cm-1": 92, "symmetry": "B3u (∥ a)", "relative_intensity": 0, "raman_active": false, "kinetic_energy": "Se 77%"}, {"frequency_cm-1": 92, "symmetry": "B2u (∥ b)", "relative_intensity": 3, "raman_active": false, "kinetic_energy": "Se 59%, Ga 32%"}, {"frequency_cm-1": 94, "symmetry": "B3g", "relative_intensity": null, "raman_active": true, "kinetic_energy": "Se 73%"}, {"frequency_cm-1": 99, "symmetry": "B1g", "relative_intensity": null, "raman_active": true, "kinetic_energy": "Se 65%, Ga 21%"}, {"frequency_cm-1": 110, "symmetry": "Ag", "relative_intensity": null, "raman_active": true, "kinetic_energy": "Se 80%"}, {"frequency_cm-1": 110, "symmetry": "B2g", "relative_intensity": null, "raman_active": true, "kinetic_energy": "Se 77%"}, {"frequency_cm-1": 127, "symmetry": "B3u (∥ a)", "relative_intensity": 3, "raman_active": false, "kinetic_energy": "Se 76%, Ga 20%"}, {"frequency_cm-1": 137, "symmetry": "B1u (∥ c)", "relative_intensity": 13, "raman_active": false, "kinetic_energy": "Se 79%, Ga 21%"}, {"frequency_cm-1": 138, "symmetry": "B2g", "relative_intensity": null, "raman_active": true, "kinetic_energy": "Se 76%, Ga 19%"}, {"frequency_cm-1": 140, "symmetry": "B2u (∥ b)", "relative_intensity": 2, "raman_active": false, "kinetic_energy": "Se 99%"}, {"frequency_cm-1": 143, "symmetry": "Au", "relative_intensity": null, "raman_active": false, "kinetic_energy": "Se 98%"}, {"frequency_cm-1": 143, "symmetry": "Ag", "relative_intensity": null, "raman_active": true, "kinetic_energy": "Se 78%, Ga 19%"}, {"frequency_cm-1": 144, "symmetry": "B1g", "relative_intensity": null, "raman_active": true, "kinetic_energy": "Se 98%"}, {"frequency_cm-1": 146, "symmetry": "B3g", "relative_intensity": null, "raman_active": true, "kinetic_energy": "Se 98%"}, {"frequency_cm-1": 155, "symmetry": "B1u (∥ c)", "relative_intensity": 0, "raman_active": false, "kinetic_energy": "Se 88%"}, {"frequency_cm-1": 157, "symmetry": "Ag", "relative_intensity": null, "raman_active": true, "kinetic_energy": "Se 86%"}, {"frequency_cm-1": 159, "symmetry": "B2g", "relative_intensity": null, "raman_active": true, "kinetic_energy": "Se 97%"}, {"frequency_cm-1": 162, "symmetry": "B3u (∥ a)", "relative_intensity": 12, "raman_active": false, "kinetic_energy": "Se 90%"}, {"frequency_cm-1": 194, "symmetry": "B3u (∥ a)", "relative_intensity": 1, "raman_active": false, "kinetic_energy": "Se 92%"}, {"frequency_cm-1": 195, "symmetry": "B1u (∥ c)", "relative_intensity": 3, "raman_active": false, "kinetic_energy": "Se 90%"}, {"frequency_cm-1": 204, "symmetry": "Ag", "relative_intensity": null, "raman_active": true, "kinetic_energy": "Se 87%"}, {"frequency_cm-1": 212, "symmetry": "B2g", "relative_intensity": null, "raman_active": true, "kinetic_energy": "Se 93%"}, {"frequency_cm-1": 218, "symmetry": "B2g", "relative_intensity": null, "raman_active": true, "kinetic_energy": "Cr 62%, Se 22%, Ga 16%"}, {"frequency_cm-1": 220, "symmetry": "Ag", "relative_intensity": null, "raman_active": true, "kinetic_energy": "Cr 54%, Se 34%"}, {"frequency_cm-1": 230, "symmetry": "B3u (∥ a)", "relative_intensity": 4, "raman_active": false, "kinetic_energy": "Cr 38%, Ga 33%, Se 29%"}, {"frequency_cm-1": 231, "symmetry": "Au", "relative_intensity": null, "raman_active": false, "kinetic_energy": "Se 48%, Ga 47%", "motion": "stretches Ga–Se"}, {"frequency_cm-1": 231, "symmetry": "B1g", "relative_intensity": null, "raman_active": true, "kinetic_energy": "Se 49%, Ga 41%", "motion": "stretches Ga–Se"}, {"frequency_cm-1": 231, "symmetry": "B2u (∥ b)", "relative_intensity": 28, "raman_active": false, "kinetic_energy": "Se 51%, Ga 46%", "motion": "stretches Ga–Se"}, {"frequency_cm-1": 231, "symmetry": "B3g", "relative_intensity": null, "raman_active": true, "kinetic_energy": "Ga 47%, Se 47%", "motion": "stretches Ga–Se"}, {"frequency_cm-1": 235, "symmetry": "B1u (∥ c)", "relative_intensity": 3, "raman_active": false, "kinetic_energy": "Se 37%, Cr 36%, Ga 27%", "motion": "stretches Ga–Se"}, {"frequency_cm-1": 239, "symmetry": "B3g", "relative_intensity": null, "raman_active": true, "kinetic_energy": "Cr 72%, Se 27%"}, {"frequency_cm-1": 239, "symmetry": "B1g", "relative_intensity": null, "raman_active": true, "kinetic_energy": "Cr 67%, Se 26%"}, {"frequency_cm-1": 249, "symmetry": "B2u (∥ b)", "relative_intensity": 100, "raman_active": false, "kinetic_energy": "Cr 73%, Se 25%"}, {"frequency_cm-1": 249, "symmetry": "Au", "relative_intensity": null, "raman_active": false, "kinetic_energy": "Cr 71%, Se 27%"}, {"frequency_cm-1": 251, "symmetry": "B1u (∥ c)", "relative_intensity": 58, "raman_active": false, "kinetic_energy": "Cr 40%, Se 34%, Ga 27%", "motion": "stretches Ga–Se"}, {"frequency_cm-1": 253, "symmetry": "B3u (∥ a)", "relative_intensity": 46, "raman_active": false, "kinetic_energy": "Se 44%, Ga 29%, Cr 27%", "motion": "stretches Ga–Se"}, {"frequency_cm-1": 258, "symmetry": "Ag", "relative_intensity": null, "raman_active": true, "kinetic_energy": "Se 47%, Cr 36%, Ga 17%", "motion": "stretches Ga–Se"}, {"frequency_cm-1": 266, "symmetry": "B2g", "relative_intensity": null, "raman_active": true, "kinetic_energy": "Cr 70%, Se 20%"}, {"frequency_cm-1": 275, "symmetry": "B3u (∥ a)", "relative_intensity": 3, "raman_active": false, "kinetic_energy": "Cr 43%, Ga 30%, Se 27%", "motion": "stretches Ga–Se"}, {"frequency_cm-1": 276, "symmetry": "Ag", "relative_intensity": null, "raman_active": true, "kinetic_energy": "Se 39%, Ga 34%, Cr 27%", "motion": "stretches Ga–Se"}, {"frequency_cm-1": 279, "symmetry": "Ag", "relative_intensity": null, "raman_active": true, "kinetic_energy": "Ga 40%, Cr 37%, Se 23%", "motion": "stretches Ga–Se"}, {"frequency_cm-1": 279, "symmetry": "B1u (∥ c)", "relative_intensity": 0, "raman_active": false, "kinetic_energy": "Ga 38%, Cr 33%, Se 29%", "motion": "stretches Ga–Se"}, {"frequency_cm-1": 281, "symmetry": "B2g", "relative_intensity": null, "raman_active": true, "kinetic_energy": "Ga 53%, Se 39%", "motion": "stretches Ga–Se"}, {"frequency_cm-1": 288, "symmetry": "B2g", "relative_intensity": null, "raman_active": true, "kinetic_energy": "Se 39%, Ga 38%, Cr 23%", "motion": "stretches Ga–Se"}, {"frequency_cm-1": 292, "symmetry": "B1u (∥ c)", "relative_intensity": 13, "raman_active": false, "kinetic_energy": "Cr 40%, Se 38%, Ga 22%", "motion": "stretches Ga–Se"}, {"frequency_cm-1": 293, "symmetry": "B3u (∥ a)", "relative_intensity": 10, "raman_active": false, "kinetic_energy": "Cr 40%, Se 36%, Ga 23%", "motion": "stretches Ga–Se"}]}, "ground_state": {"method": "r²SCAN", "program": "dft", "energy_above_hull_meV_per_atom": 0, "magnetic_order": "antiferromagnetic"}, "notes_on_the_results": {"notes": ["HSE06 gave no electronic permittivity. The response to a field didn't converge with the k-points of our usual mesh, and no finer one was run. So PBEsol stood in for HSE06, with a U of 2.8 eV on Cr. In our tests PBEsol+U's value was 8 to 34% above HSE06's in seven magnets, and 81% in one with a narrow gap, so it doesn't compare well with another crystal's in HSE06.", "The Born charges, as means over directions and each element's atoms, are 2.45 for Ga, 1.81 for Cr and −1.42 for Se. A line's dipole needn't follow from the mean Born charges, since their principal values run from 0.67 to 4.02 for Ga, from 0.60 to 2.75 for Cr and from −2.11 to −0.51 for Se.", "The remaining notes are on the crystal's structure and ground state.", "Without a U, the gap in r²SCAN of a compound with moments on an open d shell can be several times too narrow."]}, "run_times": {"this_property": ["r²SCAN finite-difference Γ-point phonons with their ground state (20 atoms, 60 k-points, spin-polarised): 30 min on 16 vCPUs (AMD EPYC).", "r²SCAN single point with Berry-phase polarisation, 21 runs (20 atoms, 120 k-points, spin-polarised): 5.3 to 12 min each on 16 vCPUs (AMD EPYC), summing to 2.6 h.", "HSE06 single point (20 atoms, 20 k-points, spin-polarised): 83 s on 16 vCPUs (AMD EPYC).", "HSE06 DFPT permittivity and Born charges with their ground state (20 atoms, 20 k-points, spin-polarised): 1.9 h on 32 vCPUs (AMD EPYC).", "PBEsol+U single point (20 atoms, 20 k-points, spin-polarised): 28 s on 4 vCPUs (AMD EPYC).", "PBEsol+U single point (20 atoms, 84 k-points, spin-polarised): 23 s on 16 vCPUs (AMD EPYC).", "PBEsol+U single point with band energies, 3 runs (20 atoms, 84 k-points, spin-polarised): from 24 s (bands at 9 k-points) to 58 s (bands at 95 k-points) on 16 vCPUs (AMD EPYC), summing to 1.9 min.", "PBEsol+U DFPT permittivity and Born charges with their ground state (20 atoms, 60 k-points, 576-point k-mesh for the field's response in a reduced basis, spin-polarised): 24 min on 32 vCPUs (Intel Xeon).", "Together these used 123 vCPU-hours."]}}